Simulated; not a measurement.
{"formula": "Ba3SiS5", "space_group": "I4/mcm", "property": "Seebeck coefficient against doping and temperature", "of": {"carriers": "holes"}, "method": {"name": "Boltzmann equation at a constant relaxation time, on r²SCAN's bands with spin–orbit coupling and without rVV10", "program": "The DFT code and BoltzTraP2 26.3.1", "known_error": "In our only tests with gaps over 1 eV in r²SCAN, on three oxides and TiCoSb, whose gaps reach 2.2 eV, it fell short of all 14 measured coefficients, typically by a third."}, "notes": ["BoltzTraP2 interpolated the bands from 108 k-points that symmetry leaves distinct, and misses further points near the edges by about 2 meV.", "Each mass is that of one parabolic band with as many holes and the same conductivity or Seebeck coefficient.", "The values without an axis are for grains of all orientations side by side.", "While one sign of carrier conducts, the coefficient depends on how the relaxation time changes with energy, and not on its length. The second set of values has scattering in proportion to the density of states, which in doped crystals missed measurements by more, nearly always falling short, and sometimes had the wrong sign.", "The highest power factor is sought among the dopings of 10¹⁷ to 10²¹ per cm³ that give the coefficient the carriers' own sign, and leave the Fermi level within 0.5 eV of the gap.", "Doping only moves the Fermi level in the static crystal's bands, which is crude at 10²¹ per cm³. Phonon drag and polarons are left out, and whether the crystal can be so doped or so heated isn't calculated.", "The remaining notes are on the crystal's structure and ground state.", "The gap in r²SCAN+rVV10 is typically 20 to 30% too narrow, by our tests."], "structure": {"cell": {"a": 8.428, "c": 13.456}, "sites": [["Ba", "4a", 0, 0, 0.25], ["Ba", "8h", 0.1654, 0.6654, 0], ["Si", "4b", 0, 0.5, 0.25], ["S", "4c", 0, 0, 0], ["S", "16l", 0.1409, 0.6409, 0.3453]], "relaxed_in": "r²SCAN+rVV10", "starting_structure": "a calculated one from the Alexandria database"}, "values": {"net_doping_per_cm3": [1e+18, 1e+19, 1e+20, 1e+21], "seebeck_coefficient_microvolt_per_K": {"300 K": [488, 296, 152, 59], "600 K": [638, 442, 258, 112], "900 K": [714, 516, 322, 148]}, "seebeck_coefficient_with_scattering_by_density_of_states_microvolt_per_K": {"300 K": [402, 210, 47, -20], "600 K": [518, 322, 137, 9], "900 K": [600, 402, 209, 47]}, "seebeck_coefficient_by_axis_microvolt_per_K": {"a": {"300 K": [502, 312, 174, 74], "600 K": [666, 469, 283, 128], "900 K": [734, 536, 342, 160]}, "c": {"300 K": [476, 283, 131, 32], "600 K": [607, 410, 225, 80], "900 K": [684, 486, 292, 124]}}, "conductivity_over_relaxation_time_1e18_per_ohm_m_s": {"300 K": [0.037, 0.37, 3.3, 20], "600 K": [0.026, 0.26, 2.4, 16], "900 K": [0.018, 0.18, 1.7, 13]}, "conductivity_over_relaxation_time_by_axis_1e18_per_ohm_m_s": {"a": {"300 K": [0.025, 0.25, 2.5, 20], "600 K": [0.021, 0.21, 2.0, 16], "900 K": [0.016, 0.16, 1.6, 13]}, "c": {"300 K": [0.062, 0.61, 5.1, 22], "600 K": [0.036, 0.36, 3.2, 17], "900 K": [0.021, 0.21, 2.0, 13]}}, "fermi_level_below_the_valence_band_top_eV": {"300 K": [-0.08, -0.01, 0.07, 0.2], "600 K": [-0.24, -0.12, 0.01, 0.17], "900 K": [-0.44, -0.26, -0.08, 0.13]}, "conductivity_mass_in_electron_masses": {"300 K": [0.76, 0.77, 0.84, 1.4], "600 K": [1.1, 1.1, 1.2, 1.7], "900 K": [1.6, 1.6, 1.7, 2.2]}, "seebeck_mass_in_electron_masses": {"300 K": [0.95, 0.99, 1.3, 2.0], "600 K": [1.5, 1.6, 1.7, 2.1], "900 K": [1.8, 1.9, 1.9, 2.0]}, "highest_power_factor_over_relaxation_time_1e10_W_per_m_K2_s": {"300 K": 9.9, "600 K": 23, "900 K": 29}, "doping_at_that_power_factor_per_cm3": {"300 K": 3e+20, "600 K": 5e+20, "900 K": 7e+20}, "seebeck_coefficient_at_that_power_factor_microvolt_per_K": {"300 K": 106, "600 K": 151, "900 K": 175}, "gap_of_these_bands_eV": 2.58}, "ground_state": {"method": "r²SCAN+rVV10", "program": "dft", "energy_above_hull_meV_per_atom": 21, "magnetic_order": "none"}, "notes_on_the_results": {"notes": ["The bands have a gap of 2.58 eV, against a gap of 2.58 eV without spin–orbit coupling.", "Within 0.3 eV of their top, the valence bands have maxima at the zone-boundary point k = (0, 0, 1) (one valley), at the zone-boundary point k = (0.5, 0.5, 0) (2 valleys, 0.10 eV lower), at Γ (one valley, 0.21 eV lower), at a point near k = (0.23, 0.23, 0.93) (4 valleys, 0.23 eV lower) and further off at other points. Here k is in the reciprocal axes of the conventional cell. Valleys with a barrier of under 15 meV between them count as one.", "The remaining notes are on the crystal's structure and ground state.", "The crystal lies 21 meV per atom above another structure of this formula, a measured one (COD 2107161) in space group Pnma."]}, "run_times": {"this_property": ["r²SCAN single point, 2 runs (18 atoms): 9 s (3×3×3 k-mesh) and 19 s (5×5×5 k-mesh) on 4 vCPUs (AMD EPYC).", "r²SCAN single point with band energies (18 atoms, 3×3×3 k-mesh, bands at 37 k-points): 11 s on 16 vCPUs (AMD EPYC).", "r²SCAN single point with band energies (18 atoms, 3×3×3 k-mesh, bands at 17 k-points): 19 s on 4 vCPUs (AMD EPYC).", "r²SCAN+SOC single point with band energies, 3 runs (18 atoms, 3×3×3 k-mesh): from 25 s (bands at 20 k-points) to 2.4 min (bands at 94 k-points) on 16 vCPUs (Intel Xeon), summing to 3.5 min.", "BoltzTraP2, band interpolation and Boltzmann transport (18 atoms, 14 bands, 108 irreducible k-points): 5 s on 4 vCPUs (Intel Xeon).", "BoltzTraP2, band interpolation and search for valleys (18 atoms, 14 bands, 108 irreducible k-points): 3 s on 4 vCPUs (Intel Xeon).", "Together these used 62 vCPU-minutes."]}}